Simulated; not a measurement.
{"formula": "SrAu2In3", "space_group": "C2/m", "property": "Bader charges", "method": {"name": "r²SCAN, with Bader's analysis of the density", "program": "our DFT code", "known_error": "In our tests on over 100 crystals, our DFT code's and VASP's mean charges of an element differed by 0.01 e in the median, and by about 0.3 e at most, in perchlorates, where our DFT code's match a calculation with all the electrons."}, "notes": ["Sites are numbered by element in the order of the structure's list, and are given only where an element's atoms differ by 0.05 e or more.", "A Bader charge is not an oxidation state: in a salt it's usually smaller, and in an alloy it also counts how the atoms share the space.", "Our own script averages the atoms' charges, and gives any maximum of the density on a bond between two like atoms of a non-metal or metalloid to those atoms.", "Electrons between the atoms, as in an electride, count as an atom's unless the density has a maximum there.", "The values leave out spin–orbit coupling."], "structure": {"cell": {"a": 18.328, "b": 4.466, "c": 11.268, "beta": 105.45}, "sites": [["Sr", "2a", 0, 0, 0], ["Sr", "4i", 0.1559, 0, 0.7039], ["Au", "4i", 0.2006, 0, 0.1269], ["Au", "4i", 0.3556, 0, 0.5323], ["Au", "4i", 0.468, 0, 0.2044], ["In", "2d", 0, 0.5, 0.5], ["In", "4i", 0.0404, 0, 0.3468], ["In", "4i", 0.2129, 0, 0.3821], ["In", "4i", 0.3276, 0, 0.0359], ["In", "4i", 0.3769, 0, 0.7981]], "relaxed_in": "r²SCAN", "starting_structure": "a calculated one from the Alexandria database"}, "values": {"mean_charges_e": {"Sr": 1.45, "Au": -1.16, "In": 0.29}, "charges_of_unlike_sites_e": {"In1": 0.15, "In2": 0.25, "In3": 0.36, "In4": 0.39, "In5": 0.23}, "mean_basin_volumes_Å3": {"Sr": 20.5, "Au": 29.6, "In": 22.8}}, "ground_state": {"method": "r²SCAN", "program": "our DFT code", "energy_above_hull_meV_per_atom": 22, "magnetic_order": "none"}, "run_times": {"this_property": ["Our DFT code, r²SCAN single point with Bader charges (18 atoms, 240 k-points): 33 s on 16 vCPUs (AMD EPYC)."]}}